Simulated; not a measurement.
{"formula": "C16H10ClNO2", "space_group": "P-1", "property": "electric field gradients and quadrupole couplings", "method": {"name": "r²SCAN+rVV10", "program": "dft", "known_error": "In our tests on 74 crystals, 83 quadrupole couplings of various elements lay typically 10% from the measured ones, and within 25% four times in five, though small ones can be far off."}, "notes": ["The gradients are for atoms at rest. Vzz is the tensor's principal value of largest size. A coupling is the size of eQVzz/h, for the isotope's tabulated quadrupole moment Q (Stone, IAEA, INDC(NDS)-0833, 2021). A site's number counts its element's sites in the structure's order.", "Our tests had no ²H, and no ¹⁴N in a molecule. Where water or a CH₃, NH₃ or NH₄ group turns, a measured coupling is an average, and can be far smaller.", "The remaining notes are on the crystal's structure and ground state.", "In a crystal of molecules, the gap in r²SCAN+rVV10 was typically 35 to 45% narrower than by G₀W₀ in our tests."], "values": {"sites": {"C1": {"Vzz_1e21_V_per_m2": 3.1, "asymmetry": 0.04}, "C2": {"Vzz_1e21_V_per_m2": 1.25, "asymmetry": 0.45}, "C3": {"Vzz_1e21_V_per_m2": 4.68, "asymmetry": 0.15}, "C4": {"Vzz_1e21_V_per_m2": 3.54, "asymmetry": 0.23}, "C5": {"Vzz_1e21_V_per_m2": 1.85, "asymmetry": 0.75}, "C6": {"Vzz_1e21_V_per_m2": -3.33, "asymmetry": 0.77}, "C7": {"Vzz_1e21_V_per_m2": 1.83, "asymmetry": 0.46}, "C8": {"Vzz_1e21_V_per_m2": -2.94, "asymmetry": 0.31}, "C9": {"Vzz_1e21_V_per_m2": 2.24, "asymmetry": 0.27}, "C10": {"Vzz_1e21_V_per_m2": 2.46, "asymmetry": 0.41}, "C11": {"Vzz_1e21_V_per_m2": 3.2, "asymmetry": 0.57}, "C12": {"Vzz_1e21_V_per_m2": 3.27, "asymmetry": 0.15}, "C13": {"Vzz_1e21_V_per_m2": 3.56, "asymmetry": 0.12}, "C14": {"Vzz_1e21_V_per_m2": 3.27, "asymmetry": 0.1}, "C15": {"Vzz_1e21_V_per_m2": 2.98, "asymmetry": 0.06}, "C16": {"Vzz_1e21_V_per_m2": 2.94, "asymmetry": 0.13}, "H1": {"Vzz_1e21_V_per_m2": 2.87, "asymmetry": 0.07, "isotope": "2H", "quadrupole_coupling_size_MHz": 0.199, "highest_NQR_line_MHz": 0.152}, "H2": {"Vzz_1e21_V_per_m2": 2.79, "asymmetry": 0.05, "isotope": "2H", "quadrupole_coupling_size_MHz": 0.192, "highest_NQR_line_MHz": 0.147}, "H3": {"Vzz_1e21_V_per_m2": 2.89, "asymmetry": 0.06, "isotope": "2H", "quadrupole_coupling_size_MHz": 0.2, "highest_NQR_line_MHz": 0.153}, "H4": {"Vzz_1e21_V_per_m2": 2.9, "asymmetry": 0.09, "isotope": "2H", "quadrupole_coupling_size_MHz": 0.201, "highest_NQR_line_MHz": 0.155}, "H5": {"Vzz_1e21_V_per_m2": 2.85, "asymmetry": 0.09, "isotope": "2H", "quadrupole_coupling_size_MHz": 0.197, "highest_NQR_line_MHz": 0.152}, "H6": {"Vzz_1e21_V_per_m2": 2.75, "asymmetry": 0.04, "isotope": "2H", "quadrupole_coupling_size_MHz": 0.19, "highest_NQR_line_MHz": 0.145}, "H7": {"Vzz_1e21_V_per_m2": 2.82, "asymmetry": 0.06, "isotope": "2H", "quadrupole_coupling_size_MHz": 0.195, "highest_NQR_line_MHz": 0.149}, "H8": {"Vzz_1e21_V_per_m2": 2.86, "asymmetry": 0.06, "isotope": "2H", "quadrupole_coupling_size_MHz": 0.198, "highest_NQR_line_MHz": 0.151}, "H9": {"Vzz_1e21_V_per_m2": 2.92, "asymmetry": 0.06, "isotope": "2H", "quadrupole_coupling_size_MHz": 0.202, "highest_NQR_line_MHz": 0.154}, "H10": {"Vzz_1e21_V_per_m2": 2.65, "asymmetry": 0.21, "isotope": "2H", "quadrupole_coupling_size_MHz": 0.183, "highest_NQR_line_MHz": 0.147}, "O1": {"Vzz_1e21_V_per_m2": -17.6, "asymmetry": 0.26, "isotope": "17O", "quadrupole_coupling_size_MHz": 10.9, "highest_NQR_line_MHz": 3.22}, "O2": {"Vzz_1e21_V_per_m2": -12.9, "asymmetry": 0.4, "isotope": "17O", "quadrupole_coupling_size_MHz": 8.01, "highest_NQR_line_MHz": 2.34}, "N": {"Vzz_1e21_V_per_m2": -6.24, "asymmetry": 0.37, "isotope": "14N", "quadrupole_coupling_size_MHz": 3.08, "highest_NQR_line_MHz": 2.6}, "Cl": {"Vzz_1e21_V_per_m2": 34.4, "asymmetry": 0.14, "Vzz_axis": "towards a neighbouring C", "isotope": "35Cl", "quadrupole_coupling_size_MHz": 68.0, "highest_NQR_line_MHz": 34.1}}}, "structure": {"cell": {"a": 5.496, "b": 10.447, "c": 11.221, "alpha": 95.68, "beta": 100.53, "gamma": 101.04}, "sites": [["C", "2i", -0.0032, 0.2259, 0.2911], ["C", "2i", 0.0161, 0.2225, 0.0439], ["C", "2i", 0.0368, 0.1805, 0.6951], ["C", "2i", 0.0374, 0.7772, 0.1873], ["C", "2i", 0.0683, 0.1957, 0.9223], ["C", "2i", 0.137, 0.7062, 0.9048], ["C", "2i", 0.1505, 0.7057, 0.7818], ["C", "2i", 0.1664, 0.1571, 0.1223], ["C", "2i", 0.162, 0.158, 0.2449], ["C", "2i", 0.2614, 0.2619, 0.6638], ["C", "2i", 0.266, 0.1139, 0.9369], ["C", "2i", 0.3283, 0.5823, 0.4024], ["C", "2i", 0.3659, 0.2123, 0.5692], ["C", "2i", 0.3643, 0.3891, 0.7254], ["C", "2i", 0.4311, 0.533, 0.3077], ["C", "2i", 0.4297, 0.7095, 0.4635], ["H", "2i", -0.0149, 0.2256, 0.3864], ["H", "2i", 0.1941, 0.7269, 0.1964], ["H", "2i", 0.1689, 0.5211, 0.4284], ["H", "2i", 0.2754, 0.6518, 0.7443], ["H", "2i", 0.2738, 0.1033, 0.3013], ["H", "2i", 0.286, 0.1126, 0.5235], ["H", "2i", 0.283, 0.4269, 0.7989], ["H", "2i", 0.351, 0.4342, 0.2599], ["H", "2i", 0.3478, 0.7485, 0.5362], ["H", "2i", 0.431, 0.0364, 0.0926], ["O", "2i", 0.0992, 0.9132, 0.3748], ["O", "2i", 0.3667, 0.0707, 0.857], ["N", "2i", 0.3092, 0.0932, 0.0562], ["Cl", "2i", 0.3135, 0.6155, 0.993]], "relaxed_in": "r²SCAN+rVV10", "starting_structure": "a measured one from the Crystallography Open Database"}, "ground_state": {"method": "r²SCAN+rVV10", "program": "dft", "energy_above_hull_meV_per_atom": 273, "magnetic_order": "none"}, "notes_on_the_results": {"notes": ["By Löwdin's projections, Cl's p orbital along the axis of Vzz holds 1.28 electrons, and the two across it 1.93 each on average. These counts move charge from anions to cations, so they compare only between sites with like neighbours, and to about 0.03 electron. In our tests such counts followed large changes of a gradient, but not always those of about 10%."]}, "run_times": {"this_property": ["r²SCAN+rVV10 single point with electric field gradients (60 atoms, 72 k-points): 14 s on 16 vCPUs (AMD EPYC).", "r²SCAN+rVV10 single point (60 atoms, 72 k-points): 33 s on 16 vCPUs (AMD EPYC).", "Together these used 13 vCPU-minutes."]}}